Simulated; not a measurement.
{"material": "amorphous Si₆₄B₁₈H₁₃C₅ at 2.414 g/cm³", "nominal_atomic_percent": {"B": 18.0, "C": 5.0, "H": 13.0, "Si": 64.0}, "how_its_cells_were_made": "Learned potentials (NEPs) cooled 6 melts of about 110 atoms (starting temperature 2300 to 2500 K) at 5 to 89 K/ps, at the stated density. Of several coolings of each, the amorphous one of lowest energy was annealed by the learned potential PET-MAD. The amorphous ones were 6 from NEP89. VASP, in r²SCAN+rVV10 without spin, then relaxed each glass's atoms at 0 K. Springs hindered gas molecules from forming while it was hot. The density is an input. So fast a quench leaves far more dangling bonds than a real film has, and the composition may really crystallise or unmix.", "remarks": ["Some of these results are doubtful; see the notes after them."], "cell": "Number 3 of 6. One cell's values scatter about the glass's.", "atoms_in_the_cell": {"B": 19, "C": 5, "H": 15, "Si": 69}, "structure": {"method": "A learned potential's quench, last relaxed in r²SCAN+rVV10 by our DFT code.", "cubic_cell_side_angstrom": 11.513, "positions_angstrom": {"B": [[6.87, 1.14, 6.87], [8.31, 6.11, 7.58], [1.2, 7.42, 10.38], [8.12, 3.32, 4.91], [2.07, 6.3, 11.44], [8.98, 1.68, 4.52], [9.2, 9.8, 4.43], [5.49, 3.76, 1.22], [9.4, 3.19, 3.73], [2.2, 7.91, 0.45], [2.31, 5.25, 3.16], [0.12, 10.21, 1.09], [5.4, 4.78, 2.68], [3.95, 2.91, 0.98], [4.66, 3.15, 2.6], [4.54, 3.98, 11.28], [3.65, 6.93, 0.59], [11.24, 3.19, 8.3], [3.88, 4.42, 3.56]], "C": [[10.12, 0.96, 5.43], [8.26, 1.61, 7.57], [7.56, 9.39, 8.61], [8.01, 4.61, 8.09], [10.71, 3.53, 6.82]], "H": [[7.63, 7.02, 8.02], [8.77, 10.57, 6.86], [6.44, 0.03, 7.06], [6.87, 8.79, 9.21], [10.98, 2.06, 8.68], [8.09, 0.86, 4.11], [7.5, 10.43, 8.93], [10.71, 9.55, 1.55], [8.21, 10.32, 4.87], [5.26, 8.82, 6.69], [4.01, 4.37, 4.76], [8.57, 9.01, 8.76], [10.51, 3.59, 4.02], [5.21, 3.57, 10.36], [7.3, 9.31, 7.56]], "Si": [[8.64, 6.43, 3.28], [1.42, 1.76, 3.68], [10.59, 4.3, 9.9], [4.07, 10.78, 0.88], [10.31, 6.82, 7.73], [10.75, 11.0, 4.48], [4.84, 7.66, 5.86], [9.11, 6.26, 5.53], [3.28, 0.38, 4.21], [11.08, 5.23, 6.18], [10.38, 5.89, 1.86], [1.72, 3.09, 8.67], [1.21, 5.37, 1.46], [11.47, 2.18, 5.69], [0.6, 7.97, 4.17], [1.3, 8.81, 2.03], [5.34, 2.42, 7.58], [6.54, 6.02, 5.87], [9.29, 6.8, 11.51], [3.09, 10.03, 2.85], [5.38, 1.07, 9.5], [10.09, 8.32, 5.36], [11.45, 1.6, 0.17], [8.26, 3.92, 9.88], [2.8, 6.64, 6.64], [5.32, 5.69, 0.71], [6.5, 8.6, 0.2], [7.85, 1.63, 9.37], [8.62, 8.73, 2.88], [2.97, 11.06, 6.34], [1.74, 1.41, 6.94], [11.05, 10.76, 8.62], [5.24, 1.42, 3.46], [1.1, 9.82, 5.52], [9.19, 3.8, 1.82], [7.33, 3.34, 0.55], [6.07, 11.3, 1.97], [0.09, 0.39, 2.28], [6.85, 1.78, 5.05], [3.22, 4.8, 8.01], [9.54, 1.51, 2.48], [1.42, 5.9, 4.87], [9.48, 0.32, 7.09], [1.87, 1.49, 10.35], [6.41, 9.05, 2.52], [10.93, 6.63, 9.94], [11.23, 3.8, 0.57], [4.53, 8.35, 3.67], [7.78, 1.07, 1.07], [9.36, 0.77, 10.92], [1.82, 10.95, 9.31], [3.87, 6.4, 2.62], [0.03, 8.9, 7.4], [5.31, 6.39, 9.15], [1.31, 9.45, 11.04], [3.35, 2.97, 6.58], [6.15, 4.64, 7.71], [7.03, 6.42, 10.93], [3.51, 5.41, 10.45], [4.11, 8.53, 8.98], [3.89, 1.31, 11.38], [4.07, 10.78, 8.42], [4.22, 8.78, 11.27], [8.79, 3.33, 6.88], [8.77, 8.99, 0.5], [1.91, 7.85, 8.47], [7.02, 4.84, 3.91], [2.55, 3.33, 2.38], [10.33, 10.23, 10.86]]}}, "density": {"method": "It's an input.", "g_per_cm3": 2.41}, "pressure": {"method": "The static pressure at that density, in r²SCAN+rVV10 by our DFT code.", "known_error": "It was within 1.5 GPa of VASP's in 19 films. It depends on the quench, and isn't a prediction of a deposited film's stress.", "gpa": 3.2}, "thermal_conductivity": {"method": "Calculated by the harmonic theory of Allen and Feldman, in r²SCAN+rVV10 without spin, by our plane-wave PAW DFT code. That relaxed the cell's atoms again at its volume, to 0.003 eV/Å, and found its force constants by perturbation theory, at 500 eV and the k-point (¼, ¼, ¼). They were interpolated to 4×4×4 wavevectors. The long-ranged forces of the Born charges are left out in this cell, where the filled and empty levels at that k-point, which may be a defect's, lie within 0.5 eV, and the levels there are smeared by 0.05 eV. A mode's diffusivity sums its couplings to the others by the heat flux, and we gave that sum's delta function a Gaussian's standard deviation of 1.3 meV, which is four spacings of the lower half of the modes. The modes have Bose–Einstein statistics, and the structure is frozen at every temperature. Anharmonicity, the long free paths of sound waves, any electrons' heat and a film's interfaces are left out.", "known_error": "It failed its check, and can read far too low. For 17 films of silicon nitride, silicon and carbon at room temperature, it gave a median 0.7 of the measured value, and 0.4 to 1.0 for eight in ten. It told them apart no better than one constant does. Hydrogenated silicon came out at a third of the measured value, and a bulk diamond-like carbon at under a tenth. Three carbon films read 0.8 to 1.5 at room temperature, and 0.4 to 0.9 at 100 K.", "cautions": ["Some of these results are doubtful; see the notes after them."], "at_300_k_w_per_m_k": 0.654, "along_x_y_and_z_at_300_k_w_per_m_k": [0.674, 0.603, 0.684], "by_temperature_w_per_m_k": {"100 K": 0.376, "150 K": 0.503, "200 K": 0.579, "250 K": 0.624, "300 K": 0.654, "400 K": 0.687, "500 K": 0.704, "600 K": 0.713}, "notes_on_the_results": {"cautions": ["In this cell, halving or doubling the Gaussian changes the value at 100 K by 11%."]}}, "notes_on_the_results": {"remarks": ["The cells together hold free molecules, which a real film might lose: 1 CH4."]}, "run_times": ["r²SCAN+rVV10 relaxation, perturbation theory and Allen–Feldman sums in our DFT code (108 atoms): 579 s on 16 vCPUs (AMD EPYC)."]}